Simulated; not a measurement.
{"formula": "InGaAs2", "space_group": "I-42d", "property": "point defect", "of": {"defect": "Si on Ga's site"}, "method": {"name": "r²SCAN+rVV10 supercell at one k-point, searched from several starting structures in PBEsol, corrected for its size, and set against HSE06's band edges", "program": "VASP 6.6.1, with our DFT code for the band edges and the permittivity, and pydefect 0.10.1 for the correction", "known_error": "Twenty donors' levels were 0.15 eV from measured ones on average, but the seven deeper than 0.1 eV were 0.4 off and the worst 1.4; formation energies were 0.5 eV off for Schottky and Frenkel pairs, nearly all in halides, and a like calculation of neutral oxygen vacancies was 0.8 eV off."}, "notes": ["Charges from +1 to −1 were calculated, in a supercell of 48 atoms whose images lie 11.0 Å apart. There, at one mean-value k-point, away from Γ, VASP relaxed nine defect structures with PBEsol, and then, with r²SCAN+rVV10, the best at each charge that the defect held. A relaxation stops, often at its first step in the second functional, once it is predicted to gain under 4 meV more in the first or 8 meV in the second, and that gain is counted. One that runs out of steps may have up to 50 meV left. The size correction (after Kumagai and Oba) uses a static permittivity of 13.8 to 13.9 by axis, from our DFT code's perturbation theory with r²SCAN. That functional gives this crystal a direct gap of only 0.53 eV, so the permittivity is a rough one, from a coarse k-mesh that avoids the points of high symmetry.", "A DX centre isn't ruled out, since the search has missed that deep state of charge −1 in other such donors. Only the nearest neighbours are listed, so longer bonds may be left out."], "caution": "Some of these results are doubtful; see the notes after them.", "values": {"host_band_gap_eV": 0.86, "stable_charges": [1, 0], "further_charges_may_be_stable": true, "transition_levels": [{"charges": "+1/0", "above_valence_band_eV": 0.86, "below_conduction_band_eV": 0.0, "kind": "shallow donor"}], "formation_energy_with_fermi_level_at_valence_band_top_eV": {"+1": -0.37, "0": 0.48}, "formation_energy_with_fermi_level_in_mid_gap_eV": 0.06, "growth_for_these_energies": {"favours_the_defect": "most", "chemical_potentials_from_elements_at_0_K_eV": {"Si": 0.0, "Ga": -0.66}, "in_equilibrium_with": ["the phases into which the crystal would decompose, in its place", "solid InAs from the Materials Project", "solid SiAs (structure by analogy)"]}}, "structure": {"cell": {"a": 5.875, "c": 11.654}, "sites": [["In", "4a", 0, 0, 0], ["Ga", "4b", 0, 0, 0.5], ["As", "8d", 0.2757, 0.25, 0.125]], "relaxed_in": "r²SCAN+rVV10", "starting_structure": "a calculated one from the Alexandria database"}, "ground_state": {"method": "r²SCAN+rVV10", "program": "our DFT code", "energy_above_hull_meV_per_atom": 8, "magnetic_order": "none"}, "notes_on_the_results": {"notes": ["Aligned by the mean electrostatic potential, HSE06's valence-band top lies 0.15 eV below r²SCAN+rVV10's, and its conduction-band bottom 0.21 eV above r²SCAN+rVV10's, whose gap is 0.50 eV with the supercell's settings. Unless it is said below, a deep level stays put while those edges move, so its depth changes by that edge's shift.", "The level (+1/0) is shallow: no deeper state of its electron was found by a search that began in PBEsol, and a hydrogen-like model with a calculated band mass of 0.058 free-electron masses binds it by under 0.01 eV.", "At a charge of +1, it has 4 As at 2.39 Å, where Ga had 4 As at 2.45 Å.", "These energies put the crystal 8 meV per atom above its competing phases of other formulas, which is within the functional's error, so it is taken as level with them, which narrows the chemical potentials' range or fixes them.", "With the Fermi level at the valence-band top, the formation energy is 2.93 eV at a charge of −1. By these runs that charge is never stable, and in a larger cell the defect may not keep it.", "With the Fermi level less than 0.37 eV above the valence-band top its energy is below zero, so it would form until it had pushed the Fermi level back.", "The remaining notes are on the crystal's structure and ground state.", "Only estimates put some other structures of this formula higher, so one may still be lower. They rest partly on a stored DFT result in our DFT code's r²SCAN, shifted by a fit to the scale of our DFT code's r²SCAN+rVV10, and partly on a structure that a learned potential relaxed, and DFT didn't.", "At its size, the gap in r²SCAN+rVV10 is typically 20 to 40% too narrow, by our tests, and can be under half the real one."]}, "run_times": {"this_property": ["Our DFT code, r²SCAN single point, 2 runs (8 atoms): 7 s (75 k-points) and 13 s (200 k-points) on 4 vCPUs (AMD EPYC).", "Our DFT code, r²SCAN single point with band energies, 3 runs (8 atoms): from 10 s (5×5×5 k-mesh, bands at 4 k-points) to 21 s (147 k-points, bands at 70 k-points) on 4 vCPUs (AMD EPYC), summing to 42 s.", "Our DFT code, HSE06 single point (8 atoms, 75 k-points): 31 s on 16 vCPUs (AMD EPYC).", "Our DFT code, r²SCAN DFPT permittivity and Born charges with their ground state (8 atoms, 75 k-points): 9.6 min on 4 vCPUs (AMD EPYC).", "Our DFT code, r²SCAN DFPT Γ-point phonons with their ground state (8 atoms, 75 k-points): 8.4 min on 16 vCPUs (AMD EPYC).", "pydefect, finite-size charge corrections, 8 runs: 2 to 3 s each on 4 vCPUs (AMD EPYC), summing to 17 s.", "Its runs, timed or not, include those on the perfect crystal, and any on an element, but not those behind its hull of competing phases."]}}